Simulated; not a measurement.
{"formula": "AgTaO3", "space_group": "R-3c", "property": "point defect", "of": {"defect": "O vacancy"}, "method": {"name": "HSE06 supercell at one k-point, with the atoms held where r²SCAN left them after a search in PBEsol, and corrected for its size", "program": "VASP 6.6.1, with our DFT code for the band gap and the permittivities, and pydefect 0.10.1 for the correction", "known_error": "Seven anion vacancies' levels were 0.5 eV from measured ones on average."}, "notes": ["Only the nearest neighbours are listed, so longer bonds may be left out.", "In such a compound of Ta, HSE06's gap may be too wide as well as too narrow, and the levels' depths err with it.", "The remaining notes are on the crystal's structure and ground state.", "r²SCAN puts Cu's and Ag's filled d levels too high, so such a compound's gap is typically 0.8 to 1.5 eV too narrow, and can close."], "caution": "Some of these results are doubtful; see the notes after them.", "values": {"host_band_gap_eV": 3.37, "stable_charges": [2, 0], "further_charges_may_be_stable": true, "transition_levels": [{"charges": "+2/0", "above_valence_band_eV": 2.77, "below_conduction_band_eV": 0.61}]}, "structure": {"cell": {"a": 5.522, "c": 13.763}, "sites": [["Ag", "6a", 0, 0, 0.25], ["Ta", "6b", 0, 0, 0], ["O", "18e", 0.442, 0, 0.25]], "relaxed_in": "r²SCAN", "starting_structure": "a calculated one from the Materials Project"}, "ground_state": {"method": "r²SCAN", "program": "our DFT code", "energy_above_hull_meV_per_atom": 0, "magnetic_order": "none"}, "notes_on_the_results": {"notes": ["Charges from +2 to 0 were calculated, in a supercell of 60 atoms whose images lie 9.6 Å apart. There, at one mean-value k-point, away from Γ, VASP relaxed seven defect structures with PBEsol, and then, with r²SCAN, the best at each charge that the defect held. A relaxation stops, often at its first step in the second functional, once it is predicted to gain under 4 meV more in the first or 8 meV in the second, and that gain is counted. One that runs out of steps may have up to 50 meV left. The size correction (after Kumagai and Oba) uses a static permittivity taken as over 200. In our DFT code's perturbation theory with r²SCAN a polar vibration is too near zero in frequency to fix the permittivity, and that vibration is taken as real and very soft.", "VASP then ran HSE06 on three of the defect's structures and on the perfect cell, with the atoms held. Those are the states that were stable in r²SCAN or might become so, and the hybrid hasn't tested any other charge. The valence-band top is the perfect cell's highest level, moved by r²SCAN's step from its k-point to the true top, and the gap of 3.4 eV is HSE06's by our DFT code. These values leave out spin–orbit coupling, which narrows the ground state's gap by 0.06 eV.", "As the Fermi level rises through the gap, the defect's charge goes from +2 to 0. (+2/0) lies 2.77 eV above the valence-band top and 0.61 eV below the conduction-band bottom. It takes more than one electron at once (negative U), and there the charge +1 lies 0.10 eV higher. No negative state was found to be stable in the gap.", "Counting from the valence-band top, the study from r²SCAN's energies, in the same gap, has (+2/0) at 2.76 eV.", "At a charge of +2, its 2 nearest Ta (at first 1.99 Å away) move about 0.25 Å outwards. At a charge of 0, one Ag atom nearby moves 1.0 Å towards the site, and then has 8 O at 2.65 to 3.06 Å, 2 Ta at 2.80 Å and 2 Ag at 2.92 Å.", "No run was made at a negative charge, since the search stops where PBEsol shows no level of the defect's own for more electrons, so such a state isn't ruled out."]}, "run_times": {"this_property": ["Our DFT code, HSE06 single point with band energies (10 atoms, 4×4×4 k-mesh, bands at 2 k-points): 22 s on 16 vCPUs (AMD EPYC).", "Our DFT code, r²SCAN single point with band energies (10 atoms, 196 k-points, bands at 4 k-points): 9 s on 4 vCPUs (AMD EPYC).", "Our DFT code, r²SCAN DFPT Γ-point phonons, permittivity and Born charges with their ground state (10 atoms, 5×5×5 k-mesh, further k-points of its own for the field's response): 20 s on 16 vCPUs (AMD EPYC).", "Our DFT code, r²SCAN DFPT Γ-point phonons with their ground state (10 atoms, 8×8×8 k-mesh): 35 s on 16 vCPUs (AMD EPYC).", "pydefect, finite-size charge corrections, 9 runs: 2 to 3 s each on 4 vCPUs (AMD EPYC), summing to 25 s.", "Its runs, timed or not, include those on the perfect crystal, and the semilocal search for the defect's structures."]}}